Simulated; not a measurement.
{"formula": "RbK2ScI6", "space_group": "R3", "property": "relaxed structure and formation energy", "method": {"name": "r²SCAN+rVV10", "program": "our DFT code"}, "notes": ["A learned potential took the relaxation's first steps, and DFT finished it. No distortion of lower symmetry was looked for, except any that an order of spins or orbitals brings, so the crystal may be unstable against one.", "The values with spin–orbit coupling rest on a further run, with no atom moved. All the others leave it out. In our tests on six compounds, our DFT code and VASP differed by 0.01 eV per atom on average in the coupling's effect on the formation energy.", "The hull is built from a list of measured and predicted phases of these elements, in the same method. Most of those were relaxed by a learned potential and then loosely by DFT, which in a few left the potential's cell as it was.", "In our tests the cohesive energies of 22 transition metals missed by 0.4 eV per atom on average, and a compound carries its elements' errors in proportion.", "A label such as K1 counts that element's sites, in the structure's order.", "The formation energy is relative to bcc Rb, bcc K, hcp Sc (ferromagnetic in r²SCAN+rVV10, unlike the real metal; the moments lower that metal by about 40 meV per Sc atom) and solid I₂.", "Our list of phases has no other structure of this formula, so none was compared.", "The gap of a halide in r²SCAN+rVV10 is typically 25 to 35% too narrow, by our tests.", "With spin–orbit coupling a gap in r²SCAN+rVV10 is usually too narrow, so it needn't be nearer the real one than the gap without."], "values": {"formation_energy_eV_per_atom": -1.553, "energy_above_hull_meV_per_atom": 49, "cohesive_energy_eV_per_atom": 3.11, "band_gap_eV": 2.95, "gap_is_direct": true, "least_direct_gap_eV": 2.95, "density_g_per_cm3": 3.55, "volume_Å3_per_atom": 45.39, "magnetic_order": "none", "formation_energy_with_spin_orbit_eV_per_atom": -1.537, "band_gap_with_spin_orbit_eV": 2.68, "least_direct_gap_with_spin_orbit_eV": 2.68, "dimensions_of_bonding": 3, "is_polar": true, "nearest_neighbours_Å": {"Sc–I": 2.9, "K–I": 3.43, "Rb–I": 3.49}, "neighbours": {"Rb": "6 I (3 at 3.49 and 3 at 3.62 Å) [RbI₆ octahedron, angles 85 to 99°]", "K1": "6 I (3 at 3.43 and 3 at 3.61 Å)", "K2": "6 I (3 at 3.49 and 3 at 3.58 Å) [KI₆ octahedron, angles 69 to 111°]", "Sc": "6 I at 2.90 Å [ScI₆ octahedron]", "I1": "1 Sc at 2.90 Å, 2 K at 3.43 and 3.58 Å and 1 Rb at 3.49 Å", "I2": "1 Sc at 2.90 Å, 2 K at 3.49 and 3.61 Å and 1 Rb at 3.62 Å"}, "lowest_mixture_of_other_formulas": [{"formula": "KI", "space_group": "Fm-3m", "share_of_atoms": 0.4, "formation_energy_eV_per_atom": -1.693, "structure_is_from": "the Materials Project"}, {"formula": "Rb3ScI6", "space_group": "P4_2/m", "share_of_atoms": 0.333, "formation_energy_eV_per_atom": -1.623, "structure_is_by_analogy": true}, {"formula": "ScI3", "space_group": "R-3", "share_of_atoms": 0.267, "formation_energy_eV_per_atom": -1.437, "structure_is_by_analogy": true}], "energy_above_that_mixture_meV_per_atom": 49}, "structure": {"cell": {"a": 8.542, "c": 21.553}, "sites": [["Rb", "3a", 0, 0, 0], ["K", "3a", 0, 0, 0.1999], ["K", "3a", 0, 0, 0.7158], ["Sc", "3a", 0, 0, 0.5093], ["I", "9b", 0.0119, 0.7337, 0.5896], ["I", "9b", 0.0718, 0.3701, 0.1001]], "relaxed_in": "r²SCAN+rVV10", "before_relaxation": {"source": "a calculated one from the Alexandria database", "space_group": "R3", "cell": {"a": 8.655, "c": 22.525}, "sites": [["Rb", "3a", 0, 0, 0], ["K", "3a", 0, 0, 0.1991], ["K", "3a", 0, 0, 0.7115], ["Sc", "3a", 0, 0, 0.5095], ["I", "9b", 0.0129, 0.7364, 0.5873], ["I", "9b", 0.071, 0.3728, 0.1034]]}}, "notes_on_the_results": {"notes": ["No moments survive from a start with parallel spins.", "The band gap is direct, at Γ."], "on_the_method": {"known_error": "On compounds with a large volume per atom in our tests, it missed measured formation enthalpies by 0.06 eV per atom and volumes by 1.7% on average. Its competing phases and elements may have used any of our builds. Put on one zero, their energies agreed within 0.13 meV per atom in nine of ten, but about one magnetic run in fifty ended in another state."}}, "run_times": {"relaxation_and_ground_state": ["The learned potential PET-MAD, first guess at the structure, which DFT may not use (10 atoms): 9 s on 4 vCPUs (Intel Xeon).", "Our DFT code, r²SCAN+rVV10 single point, 2 runs (10 atoms): 11 s (16 k-points) and 30 s (3×3×3 k-mesh, spin-polarised) on 4 vCPUs (Intel Xeon).", "Our DFT code, r²SCAN+rVV10 relaxation, 2 runs (10 atoms): 8 s (3×3×3 k-mesh, 6 steps) and 10 s (98 k-points, 2 steps) on 16 vCPUs (Intel Xeon).", "Our DFT code, r²SCAN+rVV10 single point with band energies (10 atoms, 3×3×3 k-mesh, bands at 43 k-points): 17 s on 16 vCPUs (Intel Xeon).", "Our DFT code, r²SCAN+rVV10 single point with band energies (10 atoms, 3×3×3 k-mesh, bands at 25 k-points): 35 s on 4 vCPUs (Intel Xeon).", "Our DFT code, r²SCAN+rVV10+SOC single point with band energies, 2 runs (10 atoms, 16 k-points): 16 s (bands at 8 k-points) and 19 s (with a search for the band edges over many further k-points) on 16 vCPUs (Intel Xeon).", "Together these used 24 vCPU-minutes."]}}